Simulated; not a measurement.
{"formula": "MgGeP", "space_group": "R-3m", "property": "electric field gradients and quadrupole couplings", "method": {"name": "r²SCAN", "program": "dft", "known_error": "In our tests on 74 crystals, 83 quadrupole couplings of various elements lay typically 10% from the measured ones, and within 25% four times in five, though small ones can be far off."}, "notes": ["The gradients are for atoms at rest. Vzz is the tensor's principal value of largest size. A coupling is the size of eQVzz/h, for the isotope's tabulated quadrupole moment Q (Stone, IAEA, INDC(NDS)-0833, 2021)."], "caution": "Some of these results are doubtful; see the notes after them.", "structure": {"cell": {"a": 4.255, "c": 25.859}, "sites": [["Mg", "6c", 0, 0, 0.1237], ["Ge", "6c", 0, 0, 0.3184], ["P", "6c", 0, 0, 0.2284]], "relaxed_in": "r²SCAN", "starting_structure": "a calculated one from the Alexandria database"}, "values": {"sites": {"Mg": {"Vzz_1e21_V_per_m2": 2.83, "asymmetry": 0.0, "Vzz_axis": "along c (towards a neighbouring P)", "isotope": "25Mg", "quadrupole_coupling_size_MHz": 13.6, "highest_NQR_line_MHz": 4.09}, "Ge": {"Vzz_1e21_V_per_m2": -0.11, "asymmetry": 0.0, "isotope": "73Ge", "quadrupole_coupling_size_MHz": 0.516, "highest_NQR_line_MHz": 0.086}, "P": {"Vzz_1e21_V_per_m2": 8.19, "asymmetry": 0.0}}}, "ground_state": {"method": "r²SCAN", "program": "dft", "energy_above_hull_meV_per_atom": 96, "magnetic_order": "none"}, "notes_on_the_results": {"notes": ["At Ge and P, a coarser mesh of k-points may change the gradient by up to a quarter, or by 0.04 × 10²¹ V/m² where it is small."]}, "run_times": {"this_property": ["r²SCAN single point with electric field gradients (6 atoms, 3,200 k-points): 7 s on 16 vCPUs (AMD EPYC).", "r²SCAN single point with electric field gradients (6 atoms, 1,350 k-points): 9 s on 4 vCPUs (AMD EPYC).", "Together these used 2.5 vCPU-minutes."]}}